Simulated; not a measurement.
{"step": "SiH2Br2* → SiH2Br* + Br*", "face": "NbSi₂(10-12)", "about": "Part of a network of reactions for the thermal atomic layer deposition of NbSi2 on itself. The slab was cut from the crystal at rev-vdW-DF2's lattice (a = 4.810, c = 6.607 Å), and is 7.6 Å thick, with its lowest 52% of atoms held and Si outermost. In rev-vdW-DF2 it had the lowest surface energy, by only 1 to 3%, of 24 endings of 6 low-index faces that aren't polar, each in its smallest cell, at chemical potentials midway between those of the film's equilibria with its two neighbouring solids. In rev-vdW-DF2's tests of this slab with Cl, CO and an adatom, a finer k-mesh than the energies' moved an energy of adsorption by up to 0.006 eV (0.5%), a wider cell (where the site was the same) by 0.01 eV (1.0%), and more held layers by 0.03 eV (2.5%), where the percentages are of those energies' mean size.", "method": "Plane-wave PAW DFT in our DFT code. rev-vdW-DF2 made the structures and vibrations, from starts that learned potentials proposed, and r²SCAN+rVV10, optB88-vdW and RPBE are single points on those structures. optB88-vdW is close kin to rev-vdW-DF2, so their agreement shows little, and RPBE has no dispersion, so it binds large fragments too weakly. A star marks what is adsorbed. Each fragment is alone in its cell on a clean face, where a film that grows is crowded and rough. Energies are electronic, with no zero-point energy unless they say so. The slab is Nb27Si60, with its lowest 45 atoms held, in a cell of 1.53 nm² by 25 Å, with a dipole correction. Its k-mesh is 2×2 shifted for structures and 3×3 shifted for energies, which are extrapolated from a Gaussian smearing of 0.2 eV. Each energy had a search for lower electronic states. rev-vdW-DF2's also tested for a magnet, and the other methods have spin only where it found one. Wavenumbers are with the slab held still, so by the reduced mass the stretch of a bond to one of its atoms is too low, by up to about half where that atom is much the lighter. Reactants and products are each at their lowest found, and apart, from runs that aren't among those timed here. For a metal complex that any cycle doses, a whole silane, H2, O2, O3 and N2O, that is only among the forms in which it lands from the gas. Free molecules and solids were relaxed in rev-vdW-DF2 too, in cells and meshes of their own, and each method has one cutoff for them and the slab. Atoms count as bonded within 1.22 times the sum of their covalent radii plus 0.1 Å, and hollows of different stacking aren't told apart.", "search": "The learned potential PET-MAD began 18 scans and 40 guesses with the bonds half made, and refined the lowest, which it also tried at 24 other places. Another learned potential climbed from 32 copies of the lowest tops. DFT tried 3 of the lowest paths, and a lower one may exist. Moves between sites and conformers are taken to be faster than the step. One calculator jumped between all these structures, which is the likely cause of any warning on its trajectory's energy.", "known_errors": ["Against 15 barriers of small molecules on Ru, Rh, Ir and NiAl, derived from measurements (three are those of functionals that match molecular beams, one of them RPBE), the mean absolute error was 0.41 eV (46% of the mean size) in rev-vdW-DF2, 0.50 (55%) in r²SCAN+rVV10, 0.35 (39%) in optB88-vdW and 0.16 (18%) in RPBE. On average rev-vdW-DF2 put the 7 from the gas 0.56 eV (77%) too low, the 5 splittings on the surface 0.29 eV (31%) too low and the 3 recombinations 0.28 eV (22%) too high. In rev-vdW-DF2, 29 differences between them of over 0.2 eV (0.87 on average) were 58% off, and 86% had the right sign. So rev-vdW-DF2 missed our pass mark (0.2 eV and 25%, with differences under 50% off and 85% right in sign). RPBE met it. Trends between faces are barely tested. No measured case had a halogen, a precursor or a large ligand, or was on Mo or a silicide.", "A random 162 steps were searched again on PET-MAD alone, about three times as hard and from another seed. In rev-vdW-DF2 its top was over 0.1 eV lower (about 14% of a typical barrier) in 24, and that much higher in 11. Only 10 of the lower ones were converged saddles that lead to the products, and those were at most 0.5 eV lower.", "As a test of the program alone, VASP made r²SCAN+rVV10 single points on the same structures for 1099 steps of smaller fragments without spin. Its barriers differed from our DFT code's by a mean 0.004 eV (0.6% of their mean size), and by at most 0.03."], "outcome": "The top is a saddle that was converged on DFT's forces, with a negative curvature along its mode. DFT relaxations from its two sides gave the structures before and after it. Those could stop at 0.05 eV/Å, so either may be a shelf and no true minimum.", "top_above_the_reactants_eV": {"r²SCAN+rVV10": 0.1, "optB88-vdW": 0.17, "RPBE": 0.13}, "top_above_the_free_molecule_eV": {"r²SCAN+rVV10": -0.94, "optB88-vdW": -0.73, "RPBE": 0.05, "signs": "differ, but only by RPBE's"}, "reaction_energy_eV": {"rev-vdW-DF2": -0.84, "r²SCAN+rVV10": -0.94, "optB88-vdW": -0.78, "RPBE": -0.74, "range": "0.20 eV, 24% of their mean size (0.16 eV without RPBE)", "signs": "agree"}, "rates": {"about": "By transition-state theory, at kT/h over the highest in free energy of the top and the two sides, with no tunnelling, diffusion or count of equivalent paths. Where two fragments meet, a constant is per site, and is to be multiplied by both coverages. The adsorbate's atoms vibrate harmonically on a rigid slab, with imaginary modes and those under 50 cm⁻¹ raised to that, which understates the entropy of what is loosely bound.", "°C": [200, 300, 400], "forward": {"rev-vdW-DF2_zero_point_change_to_the_top_eV": -0.01, "rev-vdW-DF2_prefactor_over_the_top_at_300_°C_per_s": "3.0e+12", "log10_rate_constant_per_s": {"rev-vdW-DF2": [11.1, 11.4, 11.6], "r²SCAN+rVV10": [11.5, 11.7, 11.8], "optB88-vdW": [10.8, 11.1, 11.3], "RPBE": [11.2, 11.5, 11.6], "range": [0.7, 0.6, 0.5], "range_without_RPBE": [0.7, 0.6, 0.5]}}, "backward": {"rev-vdW-DF2_zero_point_change_to_the_top_eV": -0.02, "rev-vdW-DF2_prefactor_over_the_top_at_300_°C_per_s": "5.4e+12", "log10_rate_constant_per_s": {"rev-vdW-DF2": [2.5, 4.3, 5.6], "r²SCAN+rVV10": [1.8, 3.7, 5.1], "optB88-vdW": [2.8, 4.5, 5.8], "RPBE": [3.6, 5.2, 6.4], "range": [1.8, 1.5, 1.3], "range_without_RPBE": [1.0, 0.8, 0.7]}}, "from_the_gas": {"about": "Of an ideal gas that is trapped at every collision, and then either leaves or takes this step, on 15 sites a nm².", "collisions_per_site_and_s_at_10_Pa": [5900.0, 5300.0, 4900.0], "log10_chance_per_collision": {"rev-vdW-DF2": [0.0, 0.0, 0.0], "r²SCAN+rVV10": [0.0, 0.0, 0.0], "optB88-vdW": [0.0, 0.0, 0.0], "RPBE": [-5.1, -4.9, -4.8], "range": [5.1, 4.9, 4.8], "range_without_RPBE": [0.0, 0.0, 0.0]}}}, "in_rev-vdW-DF2": {"apart": {"SiH2Br2*": "Si to 2 Nb and 1 Si; H to 1 Nb (×2)", "Br*": "Br to 1 Nb and 1 Si", "SiH2Br*": "Si to 2 Nb and 2 Si; H to 1 Nb (×2)"}, "along_the_path": {"before": {"eV_against_the_top_on_the_structures_mesh": -0.12, "parting_Br1–Si2_Å": 2.31, "bonded": "Si to 2 Nb and 1 Si; H to 1 Nb (×2)"}, "top": {"eV_against_the_top_on_the_structures_mesh": 0.0, "parting_Br1–Si2_Å": 2.72, "bonded": "Br to 1 Si; Si to 2 Nb and 1 Si; H to 1 Nb (×2)"}, "after": {"eV_against_the_top_on_the_structures_mesh": -0.87, "parting_Br1–Si2_Å": 4.29, "bonded": "Br to 1 Nb and 1 Si; Si to 2 Nb and 2 Si; H to 1 Nb (×2)"}}, "at_the_top": {"bonds_to_the_slab_Å": {"Br1–Si(s)": [2.44], "Si2–Nb(s)": [2.57, 2.59], "Si2–Si(s)": [2.69], "H3–Nb(s)": [1.91], "H4–Nb(s)": [1.93]}, "own_bonds_Å": {"Br1–Si2": 2.72, "Si2–H3": 1.72, "Si2–H4": 1.67, "Si2–Br5": 2.24}, "bader_charge_e": -0.83, "bader_charges_e": {"Br1": -0.54, "Si2": 1.37, "H3": -0.49, "H4": -0.55, "Br5": -0.63}, "work_function_eV": {"clean": 4.98, "with_it": 4.93}, "d_band_centre_of_the_bonded_atoms_when_clean_eV": 0.62, "wavenumbers_cm-1": "90i 43 53 55 100 141 164 199 456 570 591 887 1159 1384 1420", "structure_Å": "Br1 0.00 0.00 2.37; Si2 -2.05 -1.27 1.11; H3 -2.43 0.39 0.81; H4 -0.89 -2.46 1.26; Br5 -3.23 -1.59 2.98; Si(s) 0.21 -0.37 -0.04; Nb(s) -2.26 0.08 -1.07; Nb(s) -0.89 -2.78 -0.65"}}, "doubts": ["Some of these results are doubtful; see the notes after them."], "notes_on_the_results": {"doubts": ["On PET-MAD the molecule broke as it landed in 16 of 112 tries, so it probably also has a faster way to split than this one."]}, "run_times": ["a search for a fragment's poses with the learned potential PET-MAD (92 atoms): 822 s on 16 vCPUs (AMD EPYC).", "a search for a step's saddles with the learned potential PET-MAD (92 atoms): 839 s on 16 vCPUs (Intel Xeon).", "rev-vdW-DF2 search for a saddle and its ends in our DFT code, with the learned potential PET-MAD choosing the steps (92 atoms): 5,097 s on 16 vCPUs (Intel Xeon).", "rev-vdW-DF2 relaxation of a slab in our DFT code (87 atoms): 33 s on 16 vCPUs (AMD EPYC).", "rev-vdW-DF2 single point on a slab in our DFT code, with a search for lower electronic states, 3 runs (87 to 92 atoms): 16 to 220 s each on 16 vCPUs (AMD EPYC).", "r²SCAN+rVV10 single point on a slab in our DFT code, with a search for lower electronic states, 2 runs (87 to 92 atoms): 89 to 112 s each on 16 vCPUs (AMD EPYC).", "optB88-vdW single point on a slab in our DFT code, with a search for lower electronic states, 2 runs (87 to 92 atoms): 48 to 124 s each on 16 vCPUs (AMD EPYC, Intel Xeon).", "RPBE single point on a slab in our DFT code, with a search for lower electronic states, 2 runs (87 to 92 atoms): 24 to 36 s each on 16 vCPUs (AMD EPYC).", "searches for saddles and their ends with a learned potential, and not DFT (92 atoms): 30 s on one shared H100.", "rev-vdW-DF2 force constants of an adsorbate by finite differences in our DFT code (92 atoms): 336 s on 16 vCPUs (AMD EPYC)."]}